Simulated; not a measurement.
{"material": "AlN with Gd on 8.33% of the cation sites, stress-free", "series": ["AlN with 4 X on cation sites, in a cell of 48 formula units, stress-free: the element X changes", "AlN with n Gd on cation sites, in a cell of 48 formula units, stress-free: the number n changes", "Wurtzites with 4 Gd on cation sites, in a cell of 48 formula units, stress-free: the host changes"], "method": "Plane-wave PAW DFT in our DFT code, with static nuclei, in a neutral periodic cell of 48 formula units, Al44Gd4N48. Structures were searched with the learned potential PET-MAD, which also proposed the steps, and relaxed on r²SCAN+rVV10's forces at the k-point (¼, ¼, ¼). Values in r²SCAN, PBEsol and LDA are each relaxed again in that functional, on its own lattice, and HSE06's are single points on the r²SCAN+rVV10 structures. Energies, gaps and charges are taken on four k-points that include Γ, after a search for lower electronic states, which also tries spin in the main method, and in the others if the gap is narrow. A gap is between the last filled and the first empty level there, a defect's included. The smooth cutoff is centred at 570 eV, or 510 eV in HSE06. The cell's size and c/a are free, and it keeps its hexagonal shape. The cations are in one fixed quasi-random arrangement. The 4f shell of Gd is held in the core. Coordinations are Hoppe's effective ones, with their weighted bond lengths. The dopants' and vacancies' sites aren't searched again in the reversed state, so it can differ in energy. Uniform reversal is a climbing elastic band on which the columns of atoms along c are held in step. The atoms are otherwise free. A barrier is its top over the starting state. That top wasn't tested for a second unstable direction, so a lower way may lie beside it. The polarisation is half the charge that a reversal moves along c, by Berry phases. Those phases, and the images' and the reversed state's energies, are at (¼, ¼, ¼). The steepest slope is the field along c at which the band's own path would run downhill throughout. Nothing is relaxed in a field, so it only estimates the intrinsic coercive field. Real films switch by nuclei and moving walls, at lower fields. The free path holds no atoms, and its barrier depends on the cell's size. It was searched with PET-MAD, on which its way between the saddles rests. The other methods have only the saddle that is highest in the main one.", "known_errors": ["The checks against measurements give mean differences, for r²SCAN+rVV10 unless another method is named. Our marks were set beforehand. A value's is in brackets, and changes between compositions or stresses have to be within 50% of their size, with 80% going the right way.", "The polarisation, against the remanent one of AlScN, AlBN, AlYN, AlGdN, GaScN and ZnMgO films: 7% off on 15 values (mark 10%); the changes are 37% off; 6 of 6 go the right way. This met our marks.", "The steepest slope of a uniform reversal's energy against its polarisation, in stress-free cells, against alloy films' coercive fields: 4.0 times as large on 9 values (mark 50%). This missed our marks. In clamped AlScN it's 6 times. Films switch by nuclei and moving walls.", "That slope's relative changes, against those of coercive fields: the changes are 39% off; 12 of 14 go the right way. This met our marks.", "Barriers have no measured values. Other dopants weren't checked, nor the effects of vacancies.", "VASP's r²SCAN+rVV10 differs by 1% on 6 barriers (of 228 meV per formula unit on average).", "In undoped crystals, on 24 barriers (of 409 meV per formula unit on average), the differences from the RPA are 3% for r²SCAN+rVV10, 4% for r²SCAN, 8% for PBEsol, 4% for LDA and 2% for HSE06.", "The free path is searched twice, the second time harder, and the lower sound one is kept. ", "Our DFT code warns that the Berry phases' mesh is coarse, but 2×2×4 k-points changed 7 polarisations by 0.2% at most.", "Another quasi-random arrangement of the dopants changed 12 uniform barriers by 4% on average, and 19 meV per formula unit at most."], "starting_state": {"r²SCAN+rVV10": {"a_A": 3.169, "c_A": 5.035, "c_over_a": 1.589, "mean_u": 0.3839, "least_and_most_buckling_of_a_column_A": [0.4, 0.65], "volume_per_cation_site_A3": 21.89, "by_element": {"Al": {"coordination": 4.0, "bond_A": 1.9, "bader_charge_e": 2.49}, "Gd": {"coordination": 4.1, "bond_A": 2.219, "bader_charge_e": 1.87}, "N": {"coordination": 3.8, "bond_A": 1.907, "bader_charge_e": -2.44}}}, "gap_eV": {"r²SCAN+rVV10": 4.07, "HSE06": 4.82}}, "uniform_reversal": {"by the layered hexagonal structure": {"motion": "Each buckled layer flattens, and buckles the other way.", "barrier_meV_per_formula_unit": {"r²SCAN+rVV10": 234.5, "r²SCAN": 243.8, "PBEsol": 193.2, "LDA": 193.1, "HSE06": 230.8}, "polarisation_uC_per_cm2": {"r²SCAN+rVV10": 127.3, "r²SCAN": 127.1, "PBEsol": 126.2, "LDA": 128.2}, "steepest_slope_as_a_field_there_and_back_MV_per_cm": {"r²SCAN+rVV10": [29.9, 29.8], "r²SCAN": [30.9, 30.9], "PBEsol": [25.6, 25.6], "LDA": [26.1, 26.0]}, "reversed_state's_energy_meV_per_formula_unit": {"r²SCAN+rVV10": 0.8, "r²SCAN": 0.8, "PBEsol": 0.6, "LDA": 0.6}, "r²SCAN+rVV10": {"anions'_mean_travel_against_the_cations_A": 1.169, "effective_charge_of_an_anion_over_that_travel_e": -2.98, "images": {"charge_switched_uC_per_cm2": [0.0, 7.7, 18.5, 34.2, 56.6, 87.3, 127.4, 168.1, 198.5, 220.7, 236.1, 247.0, 254.6], "energy_meV_per_formula_unit": [0.0, 15.8, 58.2, 119.5, 184.4, 226.9, 234.4, 225.6, 182.8, 119.2, 58.9, 16.5, 0.8], "largest_force_left_eV_per_A": 0.08}}, "top": {"r²SCAN+rVV10": {"a_A": 3.352, "c_A": 4.267, "c_over_a": 1.273, "mean_u": 0.5, "least_and_most_buckling_of_a_column_A": [-0.01, 0.01], "volume_per_cation_site_A3": 20.76, "by_element": {"Al": {"coordination": 4.4, "bond_A": 1.952, "bader_charge_e": 2.52}, "Gd": {"coordination": 4.9, "bond_A": 2.233, "bader_charge_e": 1.85}, "N": {"coordination": 4.3, "bond_A": 1.96, "bader_charge_e": -2.46}}}, "gap_eV": {"r²SCAN+rVV10": 3.09, "HSE06": 3.85}}}}, "lowest_free_path_found": {"search": "PET-MAD relaxed 10 paths, towards 1 reversed state. The one that was kept, by its r²SCAN+rVV10 top, began as the route by the layered hexagonal structure, taken by single columns. It has 21 high summits in PET-MAD, of which r²SCAN+rVV10 refined 3.", "barrier_meV_per_formula_unit": {"r²SCAN+rVV10": 71.6, "r²SCAN": 68.2, "PBEsol": 70.4, "LDA": 73.5, "HSE06": 67.7}, "r²SCAN+rVV10": {"barrier_eV_per_cell": 3.44, "barrier_over_the_lowest_uniform_one": 0.31, "columns_at_the_top": {"under a fifth of the way": 16, "on their way": 1, "over four fifths of the way": 7}}, "top": {"r²SCAN+rVV10": {"a_A": 3.179, "c_A": 5.092, "c_over_a": 1.602, "mean_u": 0.458, "least_and_most_buckling_of_a_column_A": [-0.67, 0.67], "volume_per_cation_site_A3": 22.29, "by_element": {"Al": {"coordination": 3.9, "bond_A": 1.895, "bader_charge_e": 2.5}, "Gd": {"coordination": 4.1, "bond_A": 2.237, "bader_charge_e": 1.89}, "N": {"coordination": 3.7, "bond_A": 1.901, "bader_charge_e": -2.44}}}, "gap_eV": {"r²SCAN+rVV10": 3.78, "HSE06": 4.5}}}, "changes": {"from": "AlN, stress-free", "the barrier to uniform reversal by the layered hexagonal structure, in meV per formula unit": {"r²SCAN+rVV10": 8.3, "r²SCAN": 9.0, "PBEsol": -1.3, "LDA": -1.0, "HSE06": 7.2, "methods_agree_on_the_sign": "too close to tell"}, "the barrier on the lowest free path found, in meV per formula unit": {"r²SCAN+rVV10": -23.4, "r²SCAN": -23.2, "PBEsol": -22.1, "LDA": -22.5, "HSE06": -24.3, "methods_agree_on_the_sign": "yes"}, "the polarisation that reverses by the layered hexagonal structure, in μC/cm²": {"r²SCAN+rVV10": -7.7, "r²SCAN": -7.6, "PBEsol": -7.6, "LDA": -7.8, "methods_agree_on_the_sign": "yes"}}, "r²SCAN+rVV10_structure_at_the_top_by_the_layered_hexagonal_structure": {"cell_A": [[10.055, 0.0, 0.0], [0.0, 11.61, 0.0], [0.0, 0.0, 8.534]], "fractional_positions": {"Al": "0.9973 0.0033 0.9705; 0.1631 0.2507 0.9709; 0.0012 0.1668 0.2191; 0.1583 0.4155 0.2107; 0.9934 0.0020 0.4716; 0.1609 0.2522 0.4709; 0.0002 0.1670 0.7226; 0.1568 0.4171 0.7305; 0.9963 0.5003 0.9713; 0.1602 0.7516 0.9699; 0.0031 0.6663 0.2192; 0.1575 0.9155 0.2108; 0.9930 0.4988 0.4707; 0.1574 0.7529 0.4726; 0.0005 0.6640 0.7231; 0.1573 0.9162 0.7312; 0.3295 0.0001 0.9709; 0.5036 0.2402 0.9802; 0.3291 0.1705 0.2102; 0.5089 0.4072 0.2152; 0.5067 0.2426 0.4609; 0.3300 0.1661 0.7319; 0.3256 0.5048 0.9749; 0.4977 0.7540 0.9602; 0.3267 0.6781 0.2093; 0.5011 0.9212 0.2093; 0.5010 0.7554 0.4838; 0.3253 0.6769 0.7322; 0.5057 0.9193 0.7322; 0.6719 0.9989 0.9708; 0.8349 0.2472 0.9707; 0.6725 0.1617 0.2190; 0.8388 0.4085 0.2184; 0.6750 0.9977 0.4709; 0.8350 0.2472 0.4708; 0.6717 0.1589 0.7224; 0.8404 0.4128 0.7233; 0.6762 0.4962 0.9709; 0.8397 0.7534 0.9627; 0.8391 0.9202 0.2189; 0.6787 0.4944 0.4710; 0.8412 0.7541 0.4804; 0.6732 0.6682 0.7228; 0.8366 0.9184 0.7232", "Gd": "0.3305 0.9987 0.4708; 0.5009 0.4104 0.7251; 0.3294 0.5050 0.4652; 0.6672 0.6699 0.2218", "N": "0.9989 0.0052 0.2167; 0.1635 0.2507 0.2157; 0.0008 0.1649 0.4732; 0.1428 0.4094 0.4682; 0.9982 0.0034 0.7255; 0.1655 0.2516 0.7261; 0.9995 0.1674 0.9686; 0.1599 0.4157 0.9745; 0.9959 0.5016 0.2171; 0.1615 0.7510 0.2154; 0.0003 0.6620 0.4744; 0.1394 0.9091 0.4695; 0.9976 0.4997 0.7249; 0.1593 0.7537 0.7272; 0.9984 0.6647 0.9681; 0.1596 0.9168 0.9731; 0.3296 0.0020 0.2017; 0.5023 0.2394 0.2156; 0.3312 0.1896 0.4696; 0.5232 0.4047 0.4516; 0.3275 0.9978 0.7404; 0.5031 0.2221 0.7237; 0.3302 0.1695 0.9722; 0.5021 0.4121 0.9882; 0.3294 0.5052 0.2010; 0.4798 0.7639 0.2165; 0.3297 0.6949 0.4745; 0.5235 0.9118 0.4745; 0.3099 0.5125 0.7402; 0.4988 0.7521 0.7274; 0.3299 0.6746 0.9687; 0.5031 0.9204 0.9667; 0.6704 0.9968 0.2158; 0.8370 0.2455 0.2221; 0.6715 0.1610 0.4670; 0.8369 0.4115 0.4710; 0.6729 0.9974 0.7262; 0.8329 0.2475 0.7195; 0.6724 0.1638 0.9744; 0.8380 0.4104 0.9706; 0.6754 0.4811 0.2147; 0.8566 0.7620 0.2234; 0.6680 0.6647 0.4904; 0.8353 0.9183 0.4730; 0.6895 0.5050 0.7259; 0.8398 0.7540 0.7192; 0.6700 0.6689 0.9533; 0.8361 0.9168 0.9694"}}, "run_times": ["one route's r²SCAN+rVV10 relaxations and elastic bands in our DFT code, with starts and steps from PET-MAD (96 atoms): 660 s on 4 vCPUs (AMD EPYC).", "a search for paths with PET-MAD, and its r²SCAN+rVV10 saddles in our DFT code (96 atoms): 2,105 s on 8 vCPUs (AMD EPYC).", "a search for paths with PET-MAD, and its r²SCAN+rVV10 saddles in our DFT code (96 atoms): 4,735 s on 16 vCPUs (AMD EPYC).", "r²SCAN+rVV10 single points in our DFT code, with a search for lower electronic states and Bader charges (96 atoms): 332 s on 16 vCPUs (AMD EPYC).", "the phases, bands and saddle relaxed again in r²SCAN, in our DFT code, with steps from PET-MAD (96 atoms): 493 s on 8 vCPUs (AMD EPYC).", "r²SCAN single points in our DFT code, with a search for lower electronic states (96 atoms): 295 s on 16 vCPUs (Intel Xeon).", "the phases, bands and saddle relaxed again in PBEsol, in our DFT code, with steps from PET-MAD (96 atoms): 1,107 s on 8 vCPUs (AMD EPYC).", "PBEsol single points in our DFT code, with a search for lower electronic states (96 atoms): 83 s on 16 vCPUs (AMD EPYC).", "the phases, bands and saddle relaxed again in LDA, in our DFT code, with steps from PET-MAD (96 atoms): 396 s on 8 vCPUs (AMD EPYC).", "LDA single points in our DFT code, with a search for lower electronic states (96 atoms): 79 s on 16 vCPUs (AMD EPYC).", "HSE06 single points in our DFT code, with a search for lower electronic states (96 atoms): 34 s on one H200.", "r²SCAN+rVV10 single points in our DFT code, with a search for lower electronic states and Berry phases (96 atoms): 246 s on 8 vCPUs (AMD EPYC).", "r²SCAN single points in our DFT code, with a search for lower electronic states and Berry phases (96 atoms): 209 s on 16 vCPUs (AMD EPYC).", "PBEsol single points in our DFT code, with a search for lower electronic states and Berry phases (96 atoms): 139 s on 16 vCPUs (AMD EPYC).", "LDA single points in our DFT code, with a search for lower electronic states and Berry phases (96 atoms): 99 s on 16 vCPUs (AMD EPYC)."]}